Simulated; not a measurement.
{"formula": "ZnCr2S4", "space_group": "Fd-3m", "property": "a first look at the mean thermal expansion and, from orthorhombic up, each axis's", "method": {"name": "quasi-harmonic phonons in a learned potential, starting from the crystal as relaxed in r²SCAN", "program": "the learned potential PET-OMat", "settings": {"potential": "PET-OMat"}, "run_in": "PET-OMat", "by_quantity": ["bulk modulus: PET-OMat, Reuss's bound at 300 K, on a structure that the potential relaxed and DFT didn't", "Grüneisen parameter, linear thermal expansion: PET-OMat, quasi-harmonic to first order, on a structure that the potential relaxed and DFT didn't, at 300 K", "heat capacity: PET-OMat, quasi-harmonic to first order, at constant pressure, on a structure that the potential relaxed and DFT didn't, at 300 K", "mean linear thermal expansion: PET-OMat, quasi-harmonic to first order, on a structure that the potential relaxed and DFT didn't"], "in_general": "The potential, not DFT, relaxes the crystal, whose phonons are calculated with it pulled and pushed. Grüneisen's relation gives the expansion, at the volume of 0 K. A potential's phonons can change erratically with strain. Which axis expands most is often wrong. The potential gives the forces and stresses. Our own scripts relax the crystal and take its compliance and force constants by finite differences, phonopy interpolates those, and the scripts sum over the modes.", "caveats": ["This first-order formula was chosen here over the full quasi-harmonic one because it matched measured expansions better, and this crystal may have been among those compared."]}, "notes": ["Thermal expansion, quasi-harmonic to first order, in the learned potential PET-OMat, which learned PBE. The potential itself relaxed the crystal, to 18.05 Å³ per atom, and every value here is for that structure, which DFT didn't relax. The phonons are on a dense mesh, with the crystal pulled and pushed a little. It leaves out electrons, spins, defects, melting and other changes of phase, and any anharmonicity beyond the modes' shift with strain. PET-OMat takes no spins as input, and learned mostly from parallel ones."], "structure": {"origin_choice": 2, "cell": {"a": 10.002}, "sites": [["Zn", "8a", 0.125, 0.125, 0.125], ["Cr", "16d", 0.5, 0.5, 0.5], ["S", "32e", 0.2596, 0.2596, 0.2596]], "relaxed_in": "r²SCAN", "starting_structure": "a measured one from the Crystallography Open Database"}, "values": {"mean_linear_thermal_expansion_at_300_K_by_a_learned_potential_in_10⁻⁶/K": 8.1, "mean_linear_thermal_expansion_from_300_to_1000_K_by_a_learned_potential_in_10⁻⁶/K": 9.0, "mean_Grüneisen_parameter_at_300_K_by_a_learned_potential": 1.03, "thermal_pressure_coefficient_at_300_K_by_a_learned_potential_in_MPa/K": 2.09, "Reuss_bulk_modulus_at_300_K_by_a_learned_potential_in_GPa": "84.5 (and 88.1 at 0 K without vibrations)", "heat_capacity_at_constant_pressure_at_300_K_by_a_learned_potential_in_J/(K·mol_of_atoms)": 22.4, "thermal_expansion_along_a_at_300_K_by_a_learned_potential_in_10⁻⁶/K": 8.1, "thermal_expansion_along_b_at_300_K_by_a_learned_potential_in_10⁻⁶/K": 8.1, "thermal_expansion_along_c_at_300_K_by_a_learned_potential_in_10⁻⁶/K": 8.1}, "notes_on_the_results": {"notes": ["At 300 K the mean linear coefficient is 8.1 × 10⁻⁶/K. The mean coefficient is 3.2 at 100 K, 6.8 at 200 K, 8.6 at 400 K, 8.9 at 500 K, 9.1 at 700 K, 9.2 at 1000 K and 9.3 at 1300 K, and averages 9.0 from 300 to 1000 K. The modes and the stiffness are kept as at 0 K, so a real crystal's coefficient usually rises further when hot.", "At 300 K the coefficient is the mean Grüneisen parameter, 1.03, times the heat capacity, 2.03 J/(K cm³), over three times the bulk modulus, 86.0 GPa by Reuss's bound, all at the volume that zero-point motion gives at 0 K. The first two multiply to the thermal pressure coefficient, by which the pressure rises at fixed volume: 2.09 MPa/K.", "The lowest third of the modes, at 123 cm⁻¹ on average and with 37% of their kinetic energy on Zn, have a Grüneisen parameter of 0.51, and add 1.5 × 10⁻⁶/K to the mean coefficient. For the middle third (253 cm⁻¹, 70% on S) those are 1.11 and 2.9, and for the highest (326 cm⁻¹, 71% on S) 1.54 and 3.7.", "Zero-point motion changes the static crystal's volume by +0.55%, and warming to 300 K by a further +0.42%. That takes the bulk modulus from the static crystal's 88.1 GPa to 84.5. The heat capacity at 300 K is 22.2 J/(K·mol of atoms) at constant volume, and 22.4 at constant pressure."]}, "run_times": {"this_calculation": ["The learned potential PET-OMat, relaxation (14 atoms): 13 s on 4 vCPUs (AMD EPYC).", "The learned potential PET-OMat, relaxation, and quasi-harmonic phonons in supercells (14-atom unit cell): 1.8 min on 4 vCPUs (AMD EPYC).", "Together these used 8.1 vCPU-minutes."]}}